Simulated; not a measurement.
{"formula": "La2RuIr3Ga4", "space_group": "P-4m2", "property": "relaxed structure and formation energy", "method": {"name": "r²SCAN", "program": "our DFT code", "known_error": "On alloys and other crystals with few anions or none in our tests, it missed measured formation enthalpies by 0.05 eV per atom and volumes by 1.5% on average. Its competing phases and elements may have used any of our builds. Put on one zero, their energies agreed within 0.13 meV per atom in nine of ten, but about one magnetic run in fifty ended in another state."}, "notes": ["A learned potential took the relaxation's first steps, and DFT finished it. No distortion of lower symmetry was looked for, except any that an order of spins or orbitals brings, so the crystal may be unstable against one.", "The values with spin–orbit coupling rest on a further run, with no atom moved. All the others leave it out. In our tests on six compounds, our DFT code and VASP differed by 0.01 eV per atom on average in the coupling's effect on the formation energy.", "The hull is built from a list of measured and predicted phases of these elements, in the same method. Most of those were relaxed by a learned potential and then loosely by DFT, which in a few left the potential's cell as it was.", "In our tests the cohesive energies of 22 transition metals missed by 0.4 eV per atom on average, and a compound carries its elements' errors in proportion.", "The states at the Fermi level are averaged over about 0.1 eV.", "A label such as Ir1 counts that element's sites, in the structure's order.", "The formation energy is relative to double hcp La, hcp Ru, fcc Ir and α-Ga.", "Our list of phases has no other structure of this formula, so none was compared."], "structure": {"cell": {"a": 4.373, "c": 9.927}, "sites": [["La", "2g", 0, 0.5, 0.2321], ["Ru", "1a", 0, 0, 0], ["Ir", "1b", 0.5, 0.5, 0], ["Ir", "2g", 0, 0.5, 0.626], ["Ga", "1c", 0.5, 0.5, 0.5], ["Ga", "1d", 0, 0, 0.5], ["Ga", "2g", 0, 0.5, 0.879]], "relaxed_in": "r²SCAN", "before_relaxation": {"source": "a calculated one from the Alexandria database", "space_group": "P-4m2", "cell": {"a": 4.413, "c": 9.958}, "sites": [["La", "2g", 0, 0.5, 0.2313], ["Ru", "1a", 0, 0, 0], ["Ir", "1b", 0.5, 0.5, 0], ["Ir", "2g", 0, 0.5, 0.6261], ["Ga", "1c", 0.5, 0.5, 0.5], ["Ga", "1d", 0, 0, 0.5], ["Ga", "2g", 0, 0.5, 0.8783]]}}, "values": {"formation_energy_eV_per_atom": -0.743, "energy_above_hull_meV_per_atom": 8, "cohesive_energy_eV_per_atom": 5.43, "band_gap_eV": 0.0, "states_at_fermi_level_per_eV_per_atom": 0.53, "unenhanced_sommerfeld_coefficient_mJ_per_K2_per_mol_of_atoms": 1.25, "density_g_per_cm3": 10.8, "volume_Å3_per_atom": 18.99, "magnetic_order": "none", "formation_energy_with_spin_orbit_eV_per_atom": -0.731, "band_gap_with_spin_orbit_eV": 0.0, "states_at_fermi_level_with_spin_orbit_per_eV_per_atom": 0.55, "dimensions_of_bonding": 3, "is_polar": false, "nearest_neighbours_Å": {"Ir–Ga": 2.49, "Ru–Ga": 2.49, "La–Ru": 3.18}, "neighbours": {"La": "2 Ru at 3.18 Å, 6 Ir (2 at 3.18 and 4 at 3.40 Å) and 9 Ga (4 at 3.28, 4 at 3.44 and 1 at 3.51 Å)", "Ru": "4 Ga at 2.49 Å, 4 Ir at 3.09 Å and 4 La at 3.18 Å", "Ir1": "4 Ga at 2.49 Å, 4 Ru at 3.09 Å and 4 La at 3.18 Å", "Ir2": "5 Ga (1 at 2.51 and 4 at 2.52 Å) and 4 La at 3.40 Å", "Ga1 and Ga2": "4 Ir at 2.52 Å, 4 Ga at 3.09 Å and 4 La at 3.44 Å", "Ga3": "2 Ru at 2.49 Å, 3 Ir (2 at 2.49 and 1 at 2.51 Å) and 5 La (4 at 3.28 and 1 at 3.51 Å)"}, "shortest_distances_of_other_pairs_Å": {"Ir–Ir": 3.98}, "lowest_mixture_of_other_formulas": [{"formula": "LaIr2Ga2", "space_group": "P4/nmm", "share_of_atoms": 0.5, "formation_energy_eV_per_atom": -0.823, "structure_is_from": "OQMD"}, {"formula": "LaRuIrGa2", "space_group": "I-4m2", "share_of_atoms": 0.5, "formation_energy_eV_per_atom": -0.68, "structure_is_from": "Alexandria"}], "energy_above_that_mixture_meV_per_atom": 8}, "notes_on_the_results": {"notes": ["No lower state came from starting with parallel spins."]}, "run_times": {"relaxation_and_ground_state": ["The learned potential PET-MAD, first guess at the structure, which DFT may not use (10 atoms): 9 s on 4 vCPUs (AMD EPYC).", "Our DFT code, r²SCAN single point, 5 runs (10 atoms): from 12 s (192 k-points, light settings) to 23 s (192 k-points, spin-polarised, light settings) on 4 vCPUs (AMD EPYC), summing to 97 s.", "Our DFT code, r²SCAN relaxation (10 atoms, 196 k-points, 5 steps): 26 s on 4 vCPUs (AMD EPYC).", "Our DFT code, r²SCAN single point with band energies (10 atoms, 256 k-points, bands at 126 k-points): 16 s on 16 vCPUs (AMD EPYC).", "Our DFT code, r²SCAN single point with density of states (10 atoms, 147 k-points, 1,176-point k-mesh for the density of states): 25 s on 4 vCPUs (AMD EPYC).", "Our DFT code, r²SCAN+SOC single point with density of states (10 atoms, 147 k-points, 1,176-point k-mesh for the density of states): 40 s on 16 vCPUs (AMD EPYC).", "Together these used 25 vCPU-minutes."]}}